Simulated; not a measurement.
{"material": "β-AlIn₀.₂₅Ga₀.₇₅O₃/β-Al₁.₂₅In₀.₅Ga₀.₂₅O₃ on β-Ga₂O₃(−201)", "family": "junctions of β-Ga₂O₃'s alloys", "design": {"substrate": "beta-Ga2O3", "face": "-201", "first": "beta-AlIn0.25Ga0.75O3", "second": "beta-Al1.25In0.5Ga0.25O3"}, "junction": "β-AlIn₀.₂₅Ga₀.₇₅O₃/β-Al₁.₂₅In₀.₅Ga₀.₂₅O₃ on β-Ga₂O₃(−201)", "structure": "β-gallia", "substrate": "β-Ga₂O₃", "face": "(−201)", "method": {"program": "dft", "version": "0.2.0 for most permittivities and relaxations of superlattices", "settings": "PAW at 520 eV. Each layer is relaxed in r²SCAN as a strained bulk crystal. Its band edges are those of a dielectric-dependent hybrid, which is PBE0 with its share of exact exchange set once to the inverse of the layer's electronic permittivity in r²SCAN. r²SCAN adds the shifts from a finer k-mesh and from spin–orbit coupling. The potentials at the atoms of an r²SCAN superlattice line up the two layers, whose middles are held while the interfaces relax, and the barriers are the mean of its two interfaces'."}, "check_against_measurements": {"summary": "The barrier for electrons was compared with 10 measured junctions of β-(Al,Ga)₂O₃ on β-Ga₂O₃ (Bhuiyan et al., 2020, 2021 and 2023; Wakabayashi et al., 2018), each a valence offset from photoemission plus measured gaps, with up to 52% Al, which was rounded to eighths. Its mean error was 0.07 eV in a value and 0.12 eV in a change between two junctions, but nine of the ten come from one laboratory and are uncertain by 0.15 to 0.2 eV, and four are on (100), which isn't offered here since its calculated value depends by up to 0.2 eV on where the alloy's cell is cut. The barrier for holes, on which the type of alignment rests, failed its check, and the face's effect, alloys with In or more Al, other substrates and the gaps are unchecked.", "properties": {"barrier for electrons": {"bar": "met", "least_change_taken_as_resolved": "0.2 eV"}}, "failed": {"barrier for holes": "an error in a change of 0.133 eV, against a bar of 0.06 and 0.125 for predicting no change"}}, "warnings": "An alloy is one small ordered cell, the interfaces are undoped, and the atoms don't vibrate. Whether a layer could be grown, or would relax its strain, separate or take another structure, is untested.", "definitions": "The barrier for electrons is the second layer's conduction edge less the first's, and that for holes is the first's valence edge less the second's. Of the four methods, the last is the result, and the only one that the check against measurements speaks of. The substrate only sets the lattice in the plane. Strain is positive under tension, against a lattice that in an alloy is interpolated linearly between calculated ones.", "barriers_from_the_first_layer_into_the_second_eV": {"r²SCAN": {"electrons": 0.035, "holes": -0.222}, "HSE06": {"electrons": 0.001, "holes": -0.221}, "dielectric-dependent hybrid": {"electrons": 0.016, "holes": -0.177}, "that hybrid with spin–orbit coupling": {"electrons": 0.016, "holes": -0.176}}, "calculated_alignment": "between straddling and staggered, as one barrier is under 0.1 eV", "layers": [{"material": "β-AlIn₀.₂₅Ga₀.₇₅O₃", "is_an_ordered_model_of_an_alloy": true, "strains_along_the_cell_vectors_in_the_plane_percent": [0.11, 0.6], "principal_strains_in_the_plane_percent": [0.11, 0.6], "strain_along_the_growth_percent": -0.18, "mean_bonds_A": {"In–O": 2.132, "Al–O": 1.955, "Al–O in tetrahedra": 1.797, "Ga–O in tetrahedra": 1.841}, "electronic_permittivity_r2scan": 3.4, "share_of_exact_exchange": 0.294, "orbitals_of_the_edges_r2scan": {"valence": {"O 2p": 0.98, "Al 3p": 0.007}, "conduction": {"O 2s": 0.286, "O 2p": 0.09, "In 5s": 0.165, "Al 3s": 0.14, "Al 3p": 0.008, "Ga 4s": 0.296, "Ga 4p": 0.011}}, "gap_eV": {"r²SCAN": 3.452, "HSE06": 4.558, "dielectric-dependent hybrid": 5.746, "that hybrid with spin–orbit coupling": 5.746}, "structure_before_relaxing_A": {"symbols": ["O", "O", "O", "O", "O", "O", "O", "O", "O", "O", "O", "O", "In", "Al", "Al", "Al", "Al", "Ga", "Ga", "Ga"], "cell": [[14.736743, 0.0, 0.0], [0.0, 3.039, 0.0], [3.399113, 0.0, 4.64372]], "positions": [[3.287064, 0.0, 1.007687], [10.655436, 1.5195, 1.007687], [13.052986, 0.0, 1.021618], [5.684614, 1.5195, 1.021618], [8.21019, 0.0, 1.230586], [15.578561, 1.5195, 1.230586], [9.925667, 0.0, 3.413134], [2.557295, 1.5195, 3.413134], [5.082871, 0.0, 3.622101], [12.451243, 1.5195, 3.622101], [14.848792, 0.0, 3.636033], [7.480421, 1.5195, 3.636033], [5.030887, 0.0, 0.027862], [12.399259, 1.5195, 0.027862], [13.104969, 0.0, 4.615858], [5.736597, 1.5195, 4.615858], [14.719095, 0.0, 1.787832], [7.350723, 1.5195, 1.787832], [3.416761, 0.0, 2.855888], [10.785133, 1.5195, 2.855888]]}, "structure_after_relaxing_A": {"symbols": ["O", "O", "O", "O", "O", "O", "O", "O", "O", "O", "O", "O", "In", "Al", "Al", "Al", "Al", "Ga", "Ga", "Ga"], "cell": [[14.736743, 0.0, 0.0], [0.0, 3.039, 0.0], [3.457972, 0.0, 4.645334]], "positions": [[3.086415, -0.0, 1.039402], [10.767734, 1.5195, 0.932976], [13.088442, -0.0, 0.976015], [5.774013, 1.5195, 1.174379], [8.386043, 0.0, 1.196923], [15.463476, 1.5195, 1.257423], [10.16043, 0.0, 3.339848], [2.503892, 1.5195, 3.447463], [4.974859, -0.0, 3.753018], [12.619109, 1.5195, 3.677327], [14.897972, -0.0, 3.597919], [7.332486, 1.5195, 3.600368], [5.01572, -0.0, -0.014876], [12.409303, 1.5195, -0.00709], [13.279413, 0.0, 4.608712], [5.621607, 1.5195, 4.675388], [14.690687, -0.0, 1.784245], [7.488544, 1.5195, 1.744209], [3.359591, -0.0, 2.887664], [11.027418, 1.5195, 2.782024]]}}, {"material": "β-Al₁.₂₅In₀.₅Ga₀.₂₅O₃", "is_an_ordered_model_of_an_alloy": true, "strains_along_the_cell_vectors_in_the_plane_percent": [-1.17, -0.43], "principal_strains_in_the_plane_percent": [-1.17, -0.43], "strain_along_the_growth_percent": 1.04, "mean_bonds_A": {"In–O": 2.131, "Al–O": 1.967, "Al–O in tetrahedra": 1.781, "Ga–O in tetrahedra": 1.821}, "electronic_permittivity_r2scan": 3.32, "share_of_exact_exchange": 0.301, "orbitals_of_the_edges_r2scan": {"valence": {"O 2p": 0.97, "Al 3p": 0.019}, "conduction": {"O 2s": 0.272, "O 2p": 0.119, "In 5s": 0.265, "In 5p": 0.023, "Al 3s": 0.17, "Al 3p": 0.009, "Ga 4s": 0.141}}, "gap_eV": {"r²SCAN": 3.265, "HSE06": 4.337, "dielectric-dependent hybrid": 5.584, "that hybrid with spin–orbit coupling": 5.586}, "structure_before_relaxing_A": {"symbols": ["O", "O", "O", "O", "O", "O", "O", "O", "O", "O", "O", "O", "In", "Al", "In", "Al", "Al", "Al", "Al", "Ga"], "cell": [[14.736743, 0.0, 0.0], [0.0, 3.039, 0.0], [3.444544, 0.0, 4.696088]], "positions": [[3.296923, 0.0, 1.019051], [10.665294, 1.5195, 1.019051], [13.062981, 0.0, 1.033139], [5.694609, 1.5195, 1.033139], [8.222229, 0.0, 1.244463], [15.590601, 1.5195, 1.244463], [9.959059, 0.0, 3.451625], [2.590687, 1.5195, 3.451625], [5.118307, 0.0, 3.662949], [12.486679, 1.5195, 3.662949], [14.884365, 0.0, 3.677037], [7.515993, 1.5195, 3.677037], [5.03116, 0.0, 0.028177], [12.399532, 1.5195, 0.028177], [13.150128, 0.0, 4.667912], [5.781756, 1.5195, 4.667912], [14.736586, 0.0, 1.807994], [7.368214, 1.5195, 1.807994], [3.444702, 0.0, 2.888094], [10.813073, 1.5195, 2.888094]]}, "structure_after_relaxing_A": {"symbols": ["O", "O", "O", "O", "O", "O", "O", "O", "O", "O", "O", "O", "In", "Al", "In", "Al", "Al", "Al", "Al", "Ga"], "cell": [[14.736743, 0.0, 0.0], [0.0, 3.039, 0.0], [3.430184, 0.0, 4.722011]], "positions": [[3.095505, 0.0, 1.123852], [10.918513, 1.5195, 0.992633], [13.229359, -0.0, 0.895846], [5.720578, 1.5195, 1.208305], [8.084279, 0.0, 1.398273], [15.520589, 1.5195, 1.27329], [10.021663, -0.0, 3.37841], [2.645405, 1.5195, 3.436139], [4.931233, 0.0, 3.813893], [12.537197, 1.5195, 3.503108], [15.072173, -0.0, 3.593595], [7.247699, 1.5195, 3.686165], [4.952433, 0.0, 0.028841], [12.579354, 1.5195, -0.063637], [13.196199, 0.0, 4.73338], [5.581914, 1.5195, 4.759197], [14.77426, -0.0, 1.795963], [7.295147, 1.5195, 1.911477], [3.383187, 0.0, 2.924111], [10.882584, 1.5195, 2.827267]]}}], "superlattice": {"thicknesses_A": {"β-Al₁.₂₅In₀.₅Ga₀.₂₅O₃": 14.2, "β-AlIn₀.₂₅Ga₀.₇₅O₃": 13.9}, "atoms_held": [1, 4, 7, 10, 13, 16, 19, 22, 25, 28, 31, 34, 37, 40, 43, 46, 49, 52, 55, 58, 61, 64, 67, 70, 73, 76, 79, 82, 85, 88, 91, 94, 97, 100, 103, 106, 109, 112, 115, 118], "structure_before_relaxing_A": {"symbols": ["O", "O", "O", "O", "O", "O", "O", "O", "O", "O", "O", "O", "O", "O", "O", "O", "O", "O", "O", "O", "O", "O", "O", "O", "O", "O", "O", "O", "O", "O", "O", "O", "O", "O", "O", "O", "In", "In", "In", "Al", "Al", "Al", "In", "In", "In", "Al", "Al", "Al", "Al", "Al", "Al", "Al", "Al", "Al", "Al", "Al", "Al", "Ga", "Ga", "Ga", "O", "O", "O", "O", "O", "O", "O", "O", "O", "O", "O", "O", "O", "O", "O", "O", "O", "O", "O", "O", "O", "O", "O", "O", "O", "O", "O", "O", "O", "O", "O", "O", "O", "O", "O", "O", "In", "In", "In", "Al", "Al", "Al", "Al", "Al", "Al", "Al", "Al", "Al", "Al", "Al", "Al", "Ga", "Ga", "Ga", "Ga", "Ga", "Ga", "Ga", "Ga", "Ga"], "cell": [[14.736743, 0.0, 0.0], [0.0, 3.039, 0.0], [5.927725, 0.0, 28.102035]], "positions": [[3.095505, 0.0, 1.123852], [6.525689, 0.0, 5.845863], [9.955873, 0.0, 10.567874], [10.918513, 1.5195, 0.992633], [14.348697, 1.5195, 5.714644], [3.042138, 1.5195, 10.436655], [13.229359, 0.0, 0.895846], [1.9228, 0.0, 5.617857], [5.352984, 0.0, 10.339868], [5.720578, 1.5195, 1.208305], [9.150762, 1.5195, 5.930316], [12.580946, 1.5195, 10.652327], [8.084279, 0.0, 1.398273], [11.514463, 0.0, 6.120284], [14.944647, 0.0, 10.842295], [0.783846, 1.5195, 1.27329], [4.21403, 1.5195, 5.995301], [7.644214, 1.5195, 10.717312], [10.021663, 0.0, 3.37841], [13.451847, 0.0, 8.100421], [16.882031, 0.0, 12.822432], [2.645405, 1.5195, 3.436139], [6.075589, 1.5195, 8.15815], [9.505773, 1.5195, 12.880161], [4.931233, 0.0, 3.813893], [8.361417, 0.0, 8.535904], [11.791601, 0.0, 13.257915], [12.537197, 1.5195, 3.503108], [15.967381, 1.5195, 8.225119], [4.660822, 1.5195, 12.94713], [15.072173, 0.0, 3.593595], [3.765614, 0.0, 8.315606], [7.195798, 0.0, 13.037617], [7.247699, 1.5195, 3.686165], [10.677883, 1.5195, 8.408176], [14.108067, 1.5195, 13.130187], [4.952433, 0.0, 0.028841], [8.382617, 0.0, 4.750852], [11.812801, 0.0, 9.472863], [18.507079, 1.5195, 28.038398], [1.272795, 1.5195, 4.658374], [4.702979, 1.5195, 9.380385], [13.196199, 0.0, 4.73338], [16.626383, 0.0, 9.455391], [5.319824, 0.0, 14.177402], [5.581914, 1.5195, 4.759197], [9.012098, 1.5195, 9.481208], [12.442282, 1.5195, 14.203219], [14.77426, 0.0, 1.795963], [3.467701, 0.0, 6.517974], [6.897885, 0.0, 11.239985], [7.295147, 1.5195, 1.911477], [10.725331, 1.5195, 6.633488], [14.155515, 1.5195, 11.355499], [3.383187, 0.0, 2.924111], [6.813371, 0.0, 7.646122], [10.243555, 0.0, 12.368133], [10.882584, 1.5195, 2.827267], [14.312768, 1.5195, 7.549278], [3.006209, 1.5195, 12.271289], [13.376967, 0.0, 15.205435], [16.834939, 0.0, 19.850769], [5.556168, 0.0, 24.496103], [6.321543, 1.5195, 15.099009], [9.779515, 1.5195, 19.744343], [13.237487, 1.5195, 24.389677], [8.642251, 0.0, 15.142048], [12.100223, 0.0, 19.787382], [15.558195, 0.0, 24.432716], [16.064565, 1.5195, 15.340412], [4.785794, 1.5195, 19.985746], [8.243766, 1.5195, 24.63108], [3.939852, 0.0, 15.362956], [7.397824, 0.0, 20.00829], [10.855796, 0.0, 24.653624], [11.017285, 1.5195, 15.423456], [14.475257, 1.5195, 20.06879], [17.933229, 1.5195, 24.714124], [5.714239, 0.0, 17.505881], [9.172211, 0.0, 22.151215], [12.630183, 0.0, 26.796549], [12.794444, 1.5195, 17.613496], [16.252416, 1.5195, 22.25883], [19.710388, 1.5195, 26.904164], [15.265411, 0.0, 17.919051], [18.723383, 0.0, 22.564385], [7.444612, 0.0, 27.209719], [8.172918, 1.5195, 17.84336], [11.63089, 1.5195, 22.488694], [15.088862, 1.5195, 27.134028], [10.451781, 0.0, 17.763952], [13.909753, 0.0, 22.409286], [17.367725, 0.0, 27.05462], [17.623038, 1.5195, 17.766401], [6.344267, 1.5195, 22.411735], [9.802239, 1.5195, 27.057069], [15.306272, 0.0, 14.151157], [4.027501, 0.0, 18.796491], [7.485473, 0.0, 23.441825], [7.963112, 1.5195, 14.158943], [11.421084, 1.5195, 18.804277], [14.879056, 1.5195, 23.449611], [8.833222, 0.0, 18.774745], [12.291194, 0.0, 23.420079], [15.749166, 0.0, 28.065413], [15.912159, 1.5195, 18.841421], [19.370131, 1.5195, 23.486755], [2.163635, 1.5195, 0.030054], [10.244496, 0.0, 15.950278], [13.702468, 0.0, 20.595612], [17.16044, 0.0, 25.240946], [17.779096, 1.5195, 15.910242], [6.500325, 1.5195, 20.555576], [9.958297, 1.5195, 25.20091], [13.650143, 0.0, 17.053697], [17.108115, 0.0, 21.699031], [5.829344, 0.0, 26.344365], [6.581227, 1.5195, 16.948057], [10.039199, 1.5195, 21.593391], [13.497171, 1.5195, 26.238725]]}, "structure_after_relaxing_A": {"symbols": ["O", "O", "O", "O", "O", "O", "O", "O", "O", "O", "O", "O", "O", "O", "O", "O", "O", "O", "O", "O", "O", "O", "O", "O", "O", "O", "O", "O", "O", "O", "O", "O", "O", "O", "O", "O", "In", "In", "In", "Al", "Al", "Al", "In", "In", "In", "Al", "Al", "Al", "Al", "Al", "Al", "Al", "Al", "Al", "Al", "Al", "Al", "Ga", "Ga", "Ga", "O", "O", "O", "O", "O", "O", "O", "O", "O", "O", "O", "O", "O", "O", "O", "O", "O", "O", "O", "O", "O", "O", "O", "O", "O", "O", "O", "O", "O", "O", "O", "O", "O", "O", "O", "O", "In", "In", "In", "Al", "Al", "Al", "Al", "Al", "Al", "Al", "Al", "Al", "Al", "Al", "Al", "Ga", "Ga", "Ga", "Ga", "Ga", "Ga", "Ga", "Ga", "Ga"], "cell": [[14.736743, 0.0, 0.0], [0.0, 3.039, 0.0], [5.927725, 0.0, 28.102035]], "positions": [[3.136105, 0.0, 1.144961], [6.525689, 0.0, 5.845863], [9.94416, -0.0, 10.552407], [10.714004, 1.5195, 0.942076], [14.348697, 1.5195, 5.714644], [3.044312, 1.5195, 10.435083], [13.107833, -0.0, 0.958208], [1.9228, 0.0, 5.617857], [5.347659, -0.0, 10.334344], [5.877894, 1.5195, 1.202401], [9.150762, 1.5195, 5.930316], [12.562059, 1.5195, 10.63108], [8.313815, 0.0, 1.304809], [11.514463, 0.0, 6.120284], [14.939282, -0.0, 10.821485], [0.744907, 1.5195, 1.261428], [4.21403, 1.5195, 5.995301], [7.641332, 1.5195, 10.712034], [10.055225, 0.0, 3.427759], [13.451847, 0.0, 8.100421], [16.907416, 0.0, 12.812703], [2.644598, 1.5195, 3.439644], [6.075589, 1.5195, 8.15815], [9.50269, 1.5195, 12.868887], [4.937813, 0.0, 3.81733], [8.361417, 0.0, 8.535904], [11.75926, -0.0, 13.219825], [12.520063, 1.5195, 3.470325], [15.967381, 1.5195, 8.225119], [4.711124, 1.5195, 12.928859], [15.064332, -0.0, 3.588064], [3.765614, 0.0, 8.315606], [7.224601, 0.0, 13.018126], [7.303276, 1.5195, 3.627574], [10.677883, 1.5195, 8.408176], [14.075741, 1.5195, 13.070227], [5.041565, 0.0, 0.069257], [8.382617, 0.0, 4.750852], [11.805288, -0.0, 9.448762], [18.335132, 1.5195, 28.119756], [1.272795, 1.5195, 4.658374], [4.698391, 1.5195, 9.369765], [13.177618, -0.0, 4.709894], [16.626383, 0.0, 9.455391], [5.382451, 0.0, 14.169252], [5.592863, 1.5195, 4.741599], [9.012098, 1.5195, 9.481208], [12.401426, 1.5195, 14.155391], [14.71585, -0.0, 1.792934], [3.467701, 0.0, 6.517974], [6.892529, -0.0, 11.223535], [7.492118, 1.5195, 1.83131], [10.725331, 1.5195, 6.633488], [14.141437, 1.5195, 11.304096], [3.386266, 0.0, 2.943667], [6.813371, 0.0, 7.646122], [10.220615, -0.0, 12.33706], [10.849418, 1.5195, 2.783994], [14.312768, 1.5195, 7.549278], [3.050697, 1.5195, 12.26865], [13.328564, -0.0, 15.18065], [16.834939, 0.0, 19.850769], [5.565406, 0.0, 24.508106], [6.539486, 1.5195, 15.155686], [9.779515, 1.5195, 19.744343], [13.236343, 1.5195, 24.391876], [8.77444, 0.0, 15.063264], [12.100223, 0.0, 19.787382], [15.562464, 0.0, 24.438774], [15.879576, 1.5195, 15.340771], [4.785794, 1.5195, 19.985746], [8.25708, 1.5195, 24.650659], [3.686331, -0.0, 15.446773], [7.397824, 0.0, 20.00829], [10.847839, -0.0, 24.658104], [11.057544, 1.5195, 15.438378], [14.475257, 1.5195, 20.06879], [17.932845, 1.5195, 24.719078], [5.686662, -0.0, 17.458252], [9.172211, 0.0, 22.151215], [12.584863, -0.0, 26.791234], [12.802318, 1.5195, 17.613978], [16.252416, 1.5195, 22.25883], [19.706565, 1.5195, 26.903235], [15.26423, -0.0, 17.911988], [18.723383, 0.0, 22.564385], [7.47288, 0.0, 27.248269], [8.194162, 1.5195, 17.868197], [11.63089, 1.5195, 22.488694], [15.018627, 1.5195, 27.182245], [10.461098, 0.0, 17.769675], [13.909753, 0.0, 22.409286], [17.326747, -0.0, 27.074136], [17.577572, 1.5195, 17.824531], [6.344267, 1.5195, 22.411735], [9.825739, 1.5195, 27.113338], [15.206621, -0.0, 14.101223], [4.027501, 0.0, 18.796491], [7.491193, 0.0, 23.464799], [8.139628, 1.5195, 14.080592], [11.421084, 1.5195, 18.804277], [14.88411, 1.5195, 23.463049], [8.855258, 0.0, 18.79887], [12.291194, 0.0, 23.420079], [15.68782, -0.0, 28.093194], [15.899789, 1.5195, 18.864492], [19.370131, 1.5195, 23.486755], [2.197841, 1.5195, 0.077956], [10.30492, 0.0, 15.953733], [13.702468, 0.0, 20.595612], [17.163697, 0.0, 25.258859], [17.550332, 1.5195, 15.994103], [6.500325, 1.5195, 20.555576], [9.968674, 1.5195, 25.25039], [13.650531, 0.0, 17.027224], [17.108115, 0.0, 21.699031], [5.849145, 0.0, 26.374037], [6.614995, 1.5195, 16.999682], [10.039199, 1.5195, 21.593391], [13.449434, 1.5195, 26.249134]]}}, "run_times": ["r²SCAN relaxation of a strained layer in the DFT code, 2 runs (20 atoms): 32 to 40 s each on 16 vCPUs (AMD EPYC).", "r²SCAN bands and permittivity of a strained layer in the DFT code, 2 runs (20 atoms): 39 to 71 s each on 16 vCPUs (AMD EPYC, Intel Xeon).", "r²SCAN, HSE06, dielectric-dependent hybrid and spin–orbit levels of a strained layer in the DFT code, 2 runs (20 atoms): 39 to 43 s each on 16 vCPUs (AMD EPYC).", "r²SCAN relaxation of the superlattice (120 atoms): 51 s on 16 vCPUs (AMD EPYC)."]}